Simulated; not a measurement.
{"formula": "LiF", "space_group": "Fm-3m", "property": "relaxed structure and ground state", "method": {"name": "PBE0", "program": "dft", "in_general": "The crystal is relaxed with density functional theory in a plane-wave PAW code, using PBE0, a hybrid functional with a quarter of exact exchange, with spin. DFT starts from a learned potential's guess (PET-MAD or PET-OMat) where that lies near the starting structure, and from the starting structure too where the guess goes far. A few collinear magnetic orders are tried wherever a moment survives, and the relaxation keeps the starting symmetry unless such an order lowers it. All this is at 0 K, for perfectly ordered crystals, without zero-point energy, spin–orbit coupling, a Hubbard U or long-range dispersion forces. Here r²SCAN relaxes each crystal first and searches its magnetic orders. PBE0 then relaxes it again on a coarser k-mesh, and its energy is corrected to the usual mesh by the change that r²SCAN shows between the two. In HSE06, where we tested it, that leaves an error of about 2 meV per atom in an insulator, and up to 20 in a metal. Where both functionals give a crystal no moments and a gap of over 0.15 eV, and r²SCAN shows that the coarser mesh displaces its structure, that is corrected in the same way."}, "values": {"volume_Å3_per_atom": 8.05, "density_g_per_cm3": 2.67, "formation_energy_eV_per_atom": -3.074, "band_gap_eV": 12.29, "least_direct_gap_eV": 12.29, "magnetic_order": "none"}, "structure": {"cell": {"a": 4.009}, "sites": [["Li", "4a", 0, 0, 0], ["F", "4b", 0.5, 0.5, 0.5]], "relaxed_in": "PBE0", "starting_structure": "a measured one from the Crystallography Open Database", "before_relaxation": {"space_group": "Fm-3m", "cell": {"a": 4.028}, "sites": [["Li", "4a", 0, 0, 0], ["F", "4b", 0.5, 0.5, 0.5]]}}, "measured": ["Measured at an unlisted temperature: a = 4.028 Å (Ott, Zeitschrift für Kristallographie, 1926; COD 1010990). Cells that old were often given in kX units, and so may be 0.2% too short. The relaxed volume is 1.4% smaller."], "notes_on_the_results": {"notes": ["Relaxed LiF: space group Fm-3m, 2 atoms in the primitive cell, 8.05 Å³ per atom, 2.67 g/cm³", "Neighbours: Li has 6 F at 2.00 Å [LiF₆ octahedron]. F has 6 Li at 2.00 Å. The shortest Li–Li distance is 2.83 Å.", "Formation energy: −3.074 eV per atom, from bcc Li (space group Im-3m) and F₂ molecules.", "Magnetism: no moments.", "r²SCAN had relaxed the crystal to 7.94 Å³ per atom.", "Band gap (PBE0): 12.29 eV, direct, at Γ. On this structure r²SCAN's gap is 10.19 eV, and direct."]}, "run_times": {"this_calculation": ["r²SCAN single point, 4 runs (2 atoms): from 1 s (8×8×8 k-mesh, spin-polarised) to 2 s (6×6×6 k-mesh) on 4 vCPUs (Intel Xeon), summing to 5 s.", "r²SCAN relaxation (2 atoms, 8×8×8 k-mesh, 4 steps): 2 s on 4 vCPUs (Intel Xeon).", "PBE0 relaxation (2 atoms, 6×6×6 k-mesh, 4 steps): 4 s on 16 vCPUs (Intel Xeon).", "r²SCAN single point with band energies, 2 runs (2 atoms, 8×8×8 k-mesh): 2 s (bands at 132 k-points) and 2 s (bands at 9 k-points) on 4 vCPUs (Intel Xeon).", "PBE0 single point with band energies (2 atoms, 7×7×7 k-mesh, bands at 1 k-point): 6 s on 16 vCPUs (Intel Xeon).", "Together these used 3.4 vCPU-minutes."]}}